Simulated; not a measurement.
{"formula": "CuGa2AsS2", "space_group": "I-4m2", "property": "Seebeck coefficient against doping and temperature", "of": {"carriers": "electrons"}, "method": {"name": "Boltzmann equation at a constant relaxation time, on HSE06's bands with spin–orbit coupling, as our own script fitted them to its levels and r²SCAN's", "program": "The DFT code and BoltzTraP2 26.3.1", "known_error": "In our tests on 16 doped crystals with gaps under 1 eV in r²SCAN, it missed 66 measured coefficients by 20 μV/K in the median, and nine in ten by under 70. Our checks add no k-points between the lines that a note describes, so a value can occasionally be off by several times what they show, above all where many bands cross near an edge, as in a supercell."}, "notes": ["Each mass is that of one parabolic band with as many electrons and the same conductivity or Seebeck coefficient.", "The values without an axis are for grains of all orientations side by side.", "While one sign of carrier conducts, the coefficient depends on how the relaxation time changes with energy, and not on its length. The second set of values has scattering in proportion to the density of states, which in doped crystals missed measurements by more, nearly always falling short, and sometimes had the wrong sign.", "Doping only moves the Fermi level in the static crystal's bands, which is crude at 10²¹ per cm³. Phonon drag and polarons are left out, and whether the crystal can be so doped or so heated isn't calculated.", "The remaining notes are on the crystal's structure and ground state.", "r²SCAN puts Cu's and Ag's filled d levels too high, so such a compound's gap is typically 0.6 to 1.1 eV too narrow, and can close."], "caution": "Some of these results are doubtful; see the notes after them.", "values": {"net_doping_per_cm3": [1e+18, 1e+19, 1e+20, 1e+21], "seebeck_coefficient_microvolt_per_K": {"300 K": [-259, -99, -29, null], "600 K": [-352, -171, -59, null], "900 K": [-413, -225, -96, null]}, "seebeck_coefficient_with_scattering_by_density_of_states_microvolt_per_K": {"300 K": [-209, -59, -6, null], "600 K": [-294, -115, -13, null], "900 K": [-346, -158, -24, null]}, "seebeck_coefficient_by_axis_microvolt_per_K": {"a": {"300 K": [-260, -99, -29, null], "600 K": [-354, -172, -61, null], "900 K": [-415, -227, -99, null]}, "c": {"300 K": [-258, -97, -26, null], "600 K": [-350, -168, -54, null], "900 K": [-408, -220, -87, null]}}, "conductivity_over_relaxation_time_1e18_per_ohm_m_s": {"300 K": [0.17, 1.5, 10, null], "600 K": [0.15, 1.4, 10, null], "900 K": [0.13, 1.3, 9.7, null]}, "conductivity_over_relaxation_time_by_axis_1e18_per_ohm_m_s": {"a": {"300 K": [0.17, 1.6, 11, null], "600 K": [0.16, 1.5, 11, null], "900 K": [0.14, 1.4, 11, null]}, "c": {"300 K": [0.15, 1.4, 8.7, null], "600 K": [0.13, 1.2, 8.4, null], "900 K": [0.12, 1.1, 8.0, null]}}, "undoped_seebeck_coefficient_microvolt_per_K": {"600 K": -518, "900 K": -344}, "undoped_seebeck_coefficient_with_scattering_by_density_of_states_microvolt_per_K": {"600 K": -953, "900 K": -635}, "undoped_seebeck_coefficient_by_axis_microvolt_per_K": {"a": {"600 K": -506, "900 K": -340}, "c": {"600 K": -548, "900 K": -356}}, "undoped_conductivity_over_relaxation_time_1e18_per_ohm_m_s": {"600 K": 6e-05, "900 K": 0.0048}, "undoped_conductivity_over_relaxation_time_by_axis_1e18_per_ohm_m_s": {"a": {"600 K": 6.3e-05, "900 K": 0.0051}, "c": {"600 K": 5.2e-05, "900 K": 0.0042}}, "undoped_carriers_of_each_sign_per_cm3": {"600 K": 310000000000000.0, "900 K": 2.8e+16}, "fermi_level_above_the_conduction_band_bottom_eV": {"300 K": [-0.01, 0.09, 0.37, null], "600 K": [-0.08, 0.07, 0.36, null], "900 K": [-0.18, 0.02, 0.34, null]}, "conductivity_mass_in_electron_masses": {"300 K": [0.17, 0.19, 0.27, null], "600 K": [0.19, 0.2, 0.28, null], "900 K": [0.21, 0.22, 0.29, null]}, "seebeck_mass_in_electron_masses": {"300 K": [0.16, 0.16, 0.2, null], "600 K": [0.17, 0.17, 0.21, null], "900 K": [0.18, 0.18, 0.25, null]}, "highest_power_factor_over_relaxation_time_1e10_W_per_m_K2_s": {"300 K": 1.5, "600 K": 4.2, "900 K": 14}, "doping_at_that_power_factor_per_cm3": {"300 K": 6e+18, "600 K": 2e+19, "900 K": 2e+20}, "seebeck_coefficient_at_that_power_factor_microvolt_per_K": {"300 K": -132, "600 K": -136, "900 K": -88}, "with_a_coefficient_of_at_least_100_microvolt_per_K": {"highest_power_factor_over_relaxation_time_1e10_W_per_m_K2_s": {"900 K": 8.6}, "doping_at_that_power_factor_per_cm3": {"900 K": 9e+19}, "seebeck_coefficient_at_that_power_factor_microvolt_per_K": {"900 K": -100}}, "gap_of_these_bands_eV": 1.14}, "structure": {"cell": {"a": 3.841, "c": 16.24}, "sites": [["Cu", "2a", 0, 0, 0], ["Ga", "4e", 0, 0, 0.3393], ["As", "2c", 0, 0.5, 0.25], ["S", "4f", 0, 0.5, 0.5782]], "relaxed_in": "r²SCAN", "starting_structure": "a calculated one, made by putting other elements into a structure from the Materials Project or the Crystallography Open Database and relaxing it with the learned potential PET-OMat"}, "ground_state": {"method": "r²SCAN", "program": "dft", "energy_above_hull_meV_per_atom": 39, "magnetic_order": "none"}, "notes_on_the_results": {"notes": ["The bands are r²SCAN's, corrected by a fit to HSE06's own levels at 54 k-points. Near the edges the fit misses a point that is left out of it by about 12 meV, on average.", "The bands have a gap of 1.14 eV, against a gap of 0.40 eV in r²SCAN with spin–orbit coupling.", "Within 0.3 eV of their bottom, the conduction bands have minima at Γ (one valley).", "The sums count the calculated bands' states within 1.2 eV of the band edges, with BoltzTraP2's limit on the Fermi function's argument (fd._FD_XMAX) set to 60. For the second set, our script finds the mean squared velocity at each energy in bins of 0.005 meV, on up to eight randomly shifted k-meshes.", "BoltzTraP2 interpolated the bands from 452 k-points that symmetry leaves distinct, and misses further points near the edges by about 1 meV. The crystal's lattice planes lie up to 8.1 Å apart, so each k-point near a band edge was put on a line of 16 across the zone, at right angles to those planes. As a check, the sums were repeated with lines of half as many, and with a Fourier series that is smoother from one line to the next, each time with other random shifts. That changes the given tables of Seebeck coefficients and conductivities by 1% or less, with a coefficient's size taken as at least 86 μV/K and at most 500.", "The undoped values hang on the gap, and the coefficient above all on the assumption that electrons and holes have the same relaxation time. At 600 and 900 K they hold only for a perfect crystal, since a real one's defects can outnumber so few carriers. At 300 K so few carriers cross the gap that they aren't given.", "A null Seebeck coefficient at one doping is where the Fermi level would lie over 0.5 eV beyond the gap, which wasn't calculated.", "The highest power factor is sought among the dopings of 10¹⁷ to 10²¹ per cm³ that give the coefficient the carriers' own sign, and leave the Fermi level within 0.5 eV of the gap. At 900 K it is still rising at one of those limits. At 900 K its coefficient is under 100 μV/K in size, so the carriers' own conduction of heat would leave a poor thermoelectric."]}, "run_times": {"this_property": ["r²SCAN+SOC single point with band energies, 5 runs (6 atoms, 144 k-points): from 15 s (bands at 48 k-points) to 50 s (bands at 139 k-points) on 16 vCPUs, summing to 2.5 min.", "r²SCAN+SOC single point with band energies, 3 runs (6 atoms, 144 k-points): from 17 s (bands at 4 k-points) to 22 s (bands at 12 k-points) on 4 vCPUs (AMD EPYC), summing to 58 s.", "Gaussian-process model of a hybrid's correction to the bands, 4 runs: 1 to 2 s each on 4 vCPUs (AMD EPYC), summing to 6 s.", "HSE06+SOC single point with band energies, 3 runs (6 atoms, 75 k-points, light settings): from 90 s (bands at 12 k-points) to 93 s (bands at 18 k-points) on 16 vCPUs (AMD EPYC), summing to 4.6 min.", "BoltzTraP2, band interpolation and Boltzmann transport, 3 runs (6 atoms, 8 bands): from 21 s to 29 s (both of those: 452 irreducible k-points) on 4 vCPUs (AMD EPYC), summing to 77 s.", "BoltzTraP2, band interpolation and search for valleys (6 atoms, 8 bands, 180 irreducible k-points): 13 s on 4 vCPUs (AMD EPYC).", "Together these used 2.0 vCPU-hours."]}}